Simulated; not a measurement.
{"formula": "CeMnO(AsO4)", "space_group": "C2/c", "property": "relaxed structure and formation energy", "method": {"name": "r²SCAN+U (U = 1 eV on Ce and 1.7 eV on Mn)", "program": "dft", "known_error": "On oxides and halides of Ce and uranium in our tests, it missed measured formation enthalpies by 0.04 eV per atom on average."}, "notes": ["A learned potential took the relaxation's first steps, and DFT finished it. No distortion of lower symmetry was looked for, except any that an order of spins or orbitals brings, so the crystal may be unstable against one.", "The hull is built from a list of measured and predicted phases of these elements, in the same method. Most of those were relaxed by a learned potential and then loosely by DFT, which in a few left the potential's cell as it was.", "The energies of the metals with a U, and of O₂, F₂ and Cl₂, each have a shift that is fitted to measured formation enthalpies.", "A label such as O1 counts that element's sites, in the structure's order.", "The formation energy is relative to Ce's fitted energy, Mn's fitted energy, black As (not its usual form) and O₂'s fitted energy.", "Our list of phases has no other structure of this formula, so none was compared.", "The electrons with a U may settle in several states, and this is the lowest that a search found in this cell. The moment on Ce is the spin alone, without the orbital moment, which opposes the spin and is usually larger.", "In our tests on oxides, the gap in r²SCAN with a U missed measured ones by 0.5 eV on average, and was about as often too wide as too narrow.", "r²SCAN+U can choose the wrong magnetic order, or give one to a crystal that really has none."], "caution": "Some of these results are doubtful; see the notes after them.", "values": {"formation_energy_eV_per_atom": -2.354, "energy_above_hull_meV_per_atom": 160, "band_gap_eV": 0.42, "gap_is_direct": false, "least_direct_gap_eV": 0.73, "density_g_per_cm3": 4.28, "volume_Å3_per_atom": 16.96, "magnetic_order": "ferromagnetic", "kind_of_order_is_decided_in_this_method": false, "net_moment_μB_per_formula_unit": 6.0, "dimensions_of_bonding": 3, "is_polar": false, "nearest_neighbours_Å": {"As–O": 1.68, "Mn–O": 1.9, "Ce–O": 2.25}, "neighbours": {"Ce": "6 O (2 at 2.25, 2 at 2.45 and 2 at 2.46 Å) [CeO₆ octahedron, angles 77 to 103°]", "Mn": "5 O (1 at 1.90, 2 at 2.11 and 2 at 2.67 Å)", "As": "4 O (2 at 1.68 and 2 at 1.72 Å) [AsO₄ tetrahedron, angles 96 to 112°]", "O1": "1 Mn at 1.90 Å and 2 Ce at 2.25 Å", "O2": "1 As at 1.68 Å, 1 Ce at 2.46 Å and 1 Mn at 2.67 Å", "O3": "1 As at 1.72 Å, 1 Mn at 2.11 Å (As–O–Mn 95°) and 1 Ce at 2.45 Å"}, "shortest_distances_of_other_pairs_Å": {"Mn–As": 2.83, "Ce–Mn": 3.55}, "lowest_mixture_of_other_formulas": [{"formula": "CeAsO4", "space_group": "P2_1/c", "share_of_atoms": 0.625, "formation_energy_eV_per_atom": -2.683, "structure_is_from": "the Materials Project"}, {"formula": "Mn3O4", "space_group": "I4_1/amd", "share_of_atoms": 0.292, "formation_energy_eV_per_atom": -2.061}, {"formula": "CeO2", "space_group": "Fm-3m", "share_of_atoms": 0.062, "formation_energy_eV_per_atom": -3.768, "structure_is_from": "the Materials Project"}, {"formula": "As", "share_of_atoms": 0.021}], "energy_above_that_mixture_meV_per_atom": 160}, "structure": {"cell": {"a": 8.495, "b": 9.076, "c": 8.022, "beta": 118.68}, "sites": [["Ce", "4a", 0, 0, 0], ["Mn", "4e", 0, 0.3231, 0.25], ["As", "4e", 0, 0.6345, 0.25], ["O", "4e", 0, 0.1135, 0.25], ["O", "8f", 0.0074, 0.2625, 0.5799], ["O", "8f", 0.1713, 0.4916, 0.8433]], "relaxed_in": "r²SCAN+U (U = 1 eV on Ce and 1.7 eV on Mn)", "before_relaxation": {"source": "a calculated one from the Alexandria database", "space_group": "C2/c", "cell": {"a": 8.48, "b": 9.125, "c": 8.037, "beta": 118.39}, "sites": [["Ce", "4a", 0, 0, 0], ["Mn", "4e", 0, 0.3204, 0.25], ["As", "4e", 0, 0.6362, 0.25], ["O", "4e", 0, 0.1047, 0.25], ["O", "8f", 0.0081, 0.2588, 0.5746], ["O", "8f", 0.1745, 0.494, 0.8437]]}}, "notes_on_the_results": {"notes": ["Another state ties with parallel spins, which are shown by convention.", "Through its 6 O, Ce shares edges with 2 Mn, and corners with 2 Ce (Ce–O–Ce 126°), 2 Mn and 4 As. Through its 5 O, Mn shares edges with 2 Ce and 1 As, and corners with 2 Ce and 2 As. Through its 4 O, As shares an edge with 1 Mn, and corners with 4 Ce and 2 Mn.", "The magnetic order is undecided, since the lowest states are too close to rank with confidence.", "The gap depends on the order: in r²SCAN+U and on the same k-points, another state, with opposed spins and no net moment, has a gap that is 0.16 eV wider.", "Occupations of the f and d shells' natural orbitals, out of 1 for each spin, with U = 1 eV on Ce and 1.7 eV on Mn: Ce, majority 1.00, 0.06, 0.03, 0.02, 0.01 × 3 and minority 0.04, 0.02 × 2, 0.01 × 3, 0.00; Mn, majority 1.00 × 3, 0.99, 0.95 and minority 0.09 × 2, 0.05, 0.02, 0.01.", "The band gap runs from the top of the valence bands at Γ in the majority spin to the bottom of the conduction bands at Γ in the other. The least direct gap within one spin lies at Γ."]}, "run_times": {"relaxation_and_ground_state": ["The learned potential PET-OMat, first guess at the structure, which DFT may not use (16 atoms): 13 s on 4 vCPUs (AMD EPYC).", "r²SCAN+U single point, 4 runs (16 atoms, spin-polarised): from 32 s (3×3×3 k-mesh, light settings) to 1.9 min (36 k-points) on 4 vCPUs (Intel Xeon), summing to 4.3 min.", "r²SCAN+U single point, 16 runs (spin-polarised): from 16 s (16 atoms, 64 k-points, light settings) to 4.5 min (32 atoms, 90 k-points) on 16 vCPUs (Intel Xeon), summing to 16 min.", "r²SCAN+U search for the lowest filling of the orbitals, 2 runs (16 atoms, 9 k-points, spin-polarised, light settings): 31 s to 4.2 min each on 4 vCPUs (Intel Xeon).", "r²SCAN+U relaxation (16 atoms, 144 k-points, spin-polarised, 8 steps): 5.5 min on 16 vCPUs (Intel Xeon).", "r²SCAN+U single point with band energies, 2 runs (16 atoms, 180 k-points, spin-polarised): 83 s (bands at 5 k-points) and 1.8 min (bands at 173 k-points) on 16 vCPUs (Intel Xeon).", "Together these used 7.3 vCPU-hours."]}}